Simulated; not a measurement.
{"formula": "Hg3ZrS2F6", "space_group": "P-3m1", "property": "band gap under pressure", "method": {"name": "r²SCAN, from cells of slightly less and more volume with the shape and atoms relaxed, at 0 K", "program": "dft", "known_error": "In our tests of r²SCAN on nine mostly stiff crystals without moments, the gap's dE/d ln V was on average 1.0 eV from the measured one and its dE/dP 7 meV per GPa, though a soft crystal's error per GPa can be many times that."}, "notes": ["The slopes leave out spin–orbit coupling, which can change them.", "The remaining notes are on the crystal's structure and ground state.", "The gap of a halide in r²SCAN is typically 25 to 35% too narrow, by our tests."], "structure": {"cell": {"a": 7.203, "c": 5.077}, "sites": [["Hg", "3e", 0.5, 0, 0], ["Zr", "1b", 0, 0, 0.5], ["S", "2d", "1/3", "2/3", 0.2312], ["F", "6i", 0.1335, 0.8665, 0.7249]], "relaxed_in": "r²SCAN", "starting_structure": "a guess, made by putting other elements into another crystal's structure, and relaxing or resizing it with learned potentials"}, "values": {"gap_slope_with_pressure_meV_per_GPa": -54.3, "gap_slope_with_log_volume_eV": 1.51, "least_direct_gap_slope_with_log_volume_eV": 1.91, "hydrostatic_bulk_modulus_GPa": 27.8}, "ground_state": {"method": "r²SCAN", "program": "dft", "energy_above_hull_meV_per_atom": 0, "band_gap_eV": 4.02, "band_gap_with_spin_orbit_eV": 4.01, "magnetic_order": "none"}, "notes_on_the_results": {"notes": ["With 2% less and more volume (steps of 0.02 in ln V), and the shape and atoms relaxed, the pressure changes by +0.58 and −0.53 GPa, which is a bulk modulus of 27.8 GPa. Each 1% of volume changes a by 0.06% and c by 0.88%.", "The r²SCAN gap changes by −32 meV when squeezed and by +29 meV when stretched, so dE/d ln V is 1.51 eV and dE/dP is −54.3 meV per GPa.", "The least direct gap changes by −39 meV when squeezed and by +37 meV when stretched, so its dE/d ln V is 1.91 eV and its dE/dP is −68.5 meV per GPa."]}, "run_times": {"this_property": ["r²SCAN relaxation in a fixed cell, 5 runs (12 atoms, 200 k-points): from 8 s (1 step) to 17 s (4 steps) on 16 vCPUs (Intel Xeon), summing to 61 s.", "r²SCAN single point with band energies, 3 runs (12 atoms, 60 k-points, bands at 30 k-points): 22 to 23 s each on 4 vCPUs (Intel Xeon), summing to 67 s.", "Together these used 21 vCPU-minutes."]}}